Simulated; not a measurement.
{"formula": "LiBi(CO3)2", "space_group": "R-3", "property": "spin–orbit splittings at the band edges", "method": {"name": "r²SCAN with spin–orbit coupling", "program": "dft", "known_error": "In our tests on 11 semiconductors with no atom heavier than tellurium, r²SCAN's split-off energies were typically 5% under the measured ones (in Carrier and Wei, arXiv:cond-mat/0403409), while its gaps are usually too narrow, and its spin splittings have had only one test against measurement (Sakano et al., arXiv:1205.3005)."}, "notes": ["The bands, and so the gap, were made self-consistent with spin–orbit coupling, with no atom moved.", "The crystal has an inversion, which with time reversal keeps every level twofold, so no band's spins are split.", "Coordinates of k are in the reciprocal axes of the conventional cell.", "The remaining notes are on the crystal's structure and ground state.", "With spin–orbit coupling a gap in r²SCAN is usually too narrow, so it needn't be nearer the real one than the gap without."], "structure": {"cell": {"a": 4.887, "c": 15.904}, "sites": [["Li", "3a", 0, 0, 0], ["Bi", "3b", 0, 0, 0.5], ["C", "6c", 0, 0, 0.2541], ["O", "18f", 0.0391, 0.2806, 0.7467]], "relaxed_in": "r²SCAN", "starting_structure": "a calculated one, made by putting other elements into a structure from the Materials Project or the Crystallography Open Database and relaxing it with the learned potential PET-OMat"}, "values": {"r²SCAN_gap_without_the_coupling_eV": 4.26, "r²SCAN_gap_with_the_coupling_eV": 3.42, "valence_top_at": "near k = (0.16, 0.18, 1.29)", "conduction_bottom_at": "zone-boundary point k = (0.5, 0, 0.5)", "valence_spin_splitting_meV": 0, "valence_spin_splitting_coefficient_α_eV_Å": 0, "conduction_spin_splitting_meV": 0, "conduction_spin_splitting_coefficient_α_eV_Å": 0}, "ground_state": {"method": "r²SCAN", "program": "dft", "energy_above_hull_meV_per_atom": 0, "magnetic_order": "none"}, "notes_on_the_results": {"notes": ["Without the coupling, the conduction edge at the zone-boundary point k = (0.5, 0, 0.5) has three levels within 1.51 eV. With it, the second pair of levels there lies 1.79 eV higher than the first, and the third 2.72 eV higher. The closest fit to one threefold level has a split-off energy of 1.96 eV. That doesn't count as a value, since levels so far apart may be unrelated, and fit by chance.", "Without the coupling, the valence edge isn't a threefold level that lies clear of the other bands, so it gets no split-off energy.", "The remaining notes are on the crystal's structure and ground state.", "Without spin–orbit coupling, a wide gap in r²SCAN of an oxide of Bi is typically within about 10% of the measured edge of absorption."]}, "run_times": {"this_property": ["r²SCAN+SOC single point with band energies (10 atoms, 98 k-points, with a search for the band edges over many further k-points): 7 s on 16 vCPUs (AMD EPYC)."]}}